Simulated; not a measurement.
{"formula": "BaSrCu2As4", "space_group": "Amm2", "property": "plasma frequency and Fermi velocity", "method": {"name": "r²SCAN", "program": "The DFT code and BoltzTraP2 26.3.1", "known_error": "In our tests on 28 metals, its plasma frequencies missed the measured ones by 13% in the median and were mostly too high, most of all in the magnets Fe and FeSn, at 1.7 and 2.6 times the measured."}, "notes": ["BoltzTraP2 interpolated the bands from 523 irreducible k-points. The sums over the Fermi surface are at 300 K, without spin–orbit coupling. The plasma frequency is Drude's, unscreened. All electrons are taken to have one mean free path λ, which isn't calculated. Correlations that make electrons heavier are left out."], "values": {"plasma_frequency_eV": 5.05, "rms_fermi_velocity_1e5_m_per_s": 8.8, "resistivity_times_mean_free_path_1e-16_ohm_m2": 17.8, "lowest_plasma_frequency_eV": 1.19, "highest_plasma_frequency_eV": 6.87, "resistivity_times_mean_free_path_along_best_axis_1e-16_ohm_m2": 10.0, "resistivity_times_mean_free_path_along_worst_axis_1e-16_ohm_m2": 199}, "structure": {"cell": {"a": 4.571, "b": 4.572, "c": 16.867}, "sites": [["Ba", "2a", 0, 0, 0], ["Sr", "2b", 0.5, 0, 0.2107], ["Cu", "2a", 0, 0, 0.788], ["Cu", "2b", 0.5, 0, 0.4179], ["As", "2a", 0, 0, 0.3528], ["As", "2a", 0, 0, 0.643], ["As", "2b", 0.5, 0, 0.5711], ["As", "2b", 0.5, 0, 0.8517]], "relaxed_in": "r²SCAN", "starting_structure": "a calculated one from the Open Quantum Materials Database"}, "ground_state": {"method": "r²SCAN", "program": "dft", "energy_above_hull_meV_per_atom": 34, "magnetic_order": "none"}, "notes_on_the_results": {"notes": ["The plasma frequency is 6.87 eV along a, 5.29 along b and 1.19 along c, with a root mean square of 5.05. On their own k-mesh, these sums have 0.28 states per eV and atom at the Fermi level.", "The resistivity times λ is 10.0 × 10⁻¹⁶ Ω m² along a, 15.7 along b and 199 along c, with a harmonic mean of 17.8."]}, "run_times": {"this_property": ["r²SCAN single point with band energies (8 atoms, 280 k-points, bands at 84 k-points): 33 s on 4 vCPUs (AMD EPYC).", "r²SCAN single point with band energies, 4 runs (8 atoms, 280 k-points): from 21 s (bands at 523 k-points) to 28 s (bands at 204 k-points) on 16 vCPUs (AMD EPYC), summing to 1.7 min.", "BoltzTraP2, band interpolation and Boltzmann transport, 3 runs (8 atoms, 5 bands): from 5 s (523 irreducible k-points) to 6 s (204 irreducible k-points) on 4 vCPUs (AMD EPYC), summing to 17 s.", "Together these used 31 vCPU-minutes."]}}